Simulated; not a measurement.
{"formula": "SrCa2YPt", "space_group": "P4/mmm", "property": "electric field gradients and quadrupole couplings", "method": {"name": "r²SCAN", "program": "dft", "known_error": "These runs use's own PAW data, which differ from the ground state's."}, "notes": ["The gradients are for atoms at rest. Vzz is the tensor's principal value of largest size. A coupling is the size of eQVzz/h, for the isotope's tabulated quadrupole moment Q (Stone, IAEA, INDC(NDS)-0833, 2021).", "Spin–orbit coupling is left out, which can move the gradients at and beside Pt. In our tests it moved some heavy elements' by next to nothing, and Bi's in Bi₂Se₃ by over half.", "We haven't compared a gradient at Pt with measurement, so the known error doesn't cover it."], "caution": "Some of these results are doubtful; see the notes after them.", "structure": {"cell": {"a": 5.762, "c": 5.467}, "sites": [["Sr", "1a", 0, 0, 0], ["Ca", "2e", 0, 0.5, 0.5], ["Y", "1c", 0.5, 0.5, 0], ["Pt", "1d", 0.5, 0.5, 0.5]], "relaxed_in": "r²SCAN", "starting_structure": "a calculated one from the Alexandria database"}, "values": {"sites": {"Sr": {"Vzz_1e21_V_per_m2": 1.62, "asymmetry": 0.0, "isotope": "87Sr", "quadrupole_coupling_size_MHz": 11.9, "highest_NQR_line_MHz": 1.99}, "Ca": {"Vzz_1e21_V_per_m2": -5.4, "asymmetry": 0.06, "isotope": "43Ca", "quadrupole_coupling_size_MHz": 5.33, "highest_NQR_line_MHz": 1.14}, "Y": {"Vzz_1e21_V_per_m2": -9.92, "asymmetry": 0.0}, "Pt": {"Vzz_1e21_V_per_m2": 30.0, "asymmetry": 0.0, "Vzz_axis": "along c (towards a neighbouring Y)"}}}, "ground_state": {"method": "r²SCAN", "program": "dft", "energy_above_hull_meV_per_atom": 84, "magnetic_order": null}, "notes_on_the_results": {"notes": ["By Löwdin's projections in the DFT code, Pt's d orbitals hold 9.10 electrons, and dxy + dx²−y² − (dxz + dyz)/2 − dz² is +0.11, with z along the axis of Vzz. These counts move charge from anions to cations, so they compare only between sites with like neighbours, and to about 0.03 electron. A positive imbalance makes Vzz more positive, but uneven p orbitals, which aren't counted, often outweigh it.", "The gradient at Pt is what is left of large parts that cancel.", "At Sr, Ca and Y, a coarser mesh of k-points may change the gradient by up to a quarter, or by 0.04 × 10²¹ V/m² where it is small."]}, "run_times": {"this_property": ["r²SCAN single point with electric field gradients (5 atoms, 2,178 k-points): 78 s on 4 vCPUs (Intel Xeon).", "r²SCAN single point with electric field gradients on a coarser k-mesh as a check (5 atoms, 1,008 k-points): 14 s on 4 vCPUs (Intel Xeon).", "r²SCAN single point (5 atoms, 490 k-points): 9 s on 4 vCPUs (AMD EPYC).", "Together these used 6.7 vCPU-minutes."]}}